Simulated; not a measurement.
{"formula": "ScMgZrCu", "space_group": "P4mm", "property": "Bader charges", "method": {"name": "r²SCAN, with Bader's analysis of the density", "program": "our DFT code", "known_error": "In our tests on over 100 crystals, our DFT code's and VASP's mean charges of an element differed by 0.01 e in the median, and by about 0.3 e at most, in perchlorates, where our DFT code's match a calculation with all the electrons."}, "notes": ["A Bader charge is not an oxidation state: in a salt it's usually smaller, and in an alloy it also counts how the atoms share the space.", "Our own script averages the atoms' charges, and gives any maximum of the density on a bond between two like atoms of a non-metal or metalloid to those atoms.", "Electrons between the atoms, as in an electride, count as an atom's unless the density has a maximum there."], "caution": "The crystal's structure or ground state is in some doubt; see the notes after the results.", "structure": {"cell": {"a": 3.118, "c": 8.118}, "sites": [["Sc", "1a", 0, 0, 0], ["Mg", "1a", 0, 0, 0.4138], ["Zr", "1b", 0.5, 0.5, 0.7162], ["Cu", "1b", 0.5, 0.5, 0.2095]], "relaxed_in": "r²SCAN", "starting_structure": "a calculated one from the Alexandria database"}, "values": {"mean_charges_e": {"Sc": 1.28, "Mg": 1.26, "Zr": -0.82, "Cu": -1.72}, "mean_basin_volumes_Å3": {"Sc": 12.7, "Mg": 8.7, "Zr": 31.5, "Cu": 26.0}}, "ground_state": {"method": "r²SCAN", "program": "our DFT code", "energy_above_hull_meV_per_atom": 90, "magnetic_order": "ferromagnetic", "kind_of_order_is_decided_in_this_method": false}, "notes_on_the_results": {"notes": ["The remaining notes are on the crystal's structure and ground state.", "The magnetic order is undecided, since the lowest states are too close to rank with confidence. DFT often gives a metal weak moments that the real one lacks, so this one's may not be real."]}, "run_times": {"this_property": ["Our DFT code, r²SCAN single point with Bader charges (4 atoms, 2,700 k-points, spin-polarised): 2.2 min on 4 vCPUs (AMD EPYC)."]}}